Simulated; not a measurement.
{"formula": "Mg4ZrN4", "space_group": "P-1", "property": "point defect", "of": {"defect": "interstitial N"}, "method": {"name": "r²SCAN supercell at one k-point, searched from several starting structures in PBEsol, corrected for its size, and set against HSE06's band edges", "program": "VASP 6.6.1, with our DFT code for the band edges and the permittivity, and pydefect 0.10.1 for the correction"}, "notes": ["Charges from +3 to −3 were calculated, in a supercell of 72 atoms whose images lie 10.4 Å apart. There, at one mean-value k-point, away from Γ, VASP relaxed 25 defect structures with PBEsol, and then, with r²SCAN, the best at each charge that the defect held. A relaxation stops, often at its first step in the second functional, once it is predicted to gain under 4 meV more in the first or 8 meV in the second, and that gain is counted. One that runs out of steps may have up to 50 meV left. The size correction (after Kumagai and Oba) uses a static permittivity of 12.3 to 16.7 by axis.", "Each charge's spin was chosen at a k-point that splits degenerate levels, and in PBEsol unless another came close there, so a higher one may be the true one. Only its likeliest places were calculated, so a lower one may have been missed. Only the nearest neighbours are listed, so longer bonds may be left out.", "The remaining notes are on the crystal's structure and ground state.", "The gap in r²SCAN is typically 20 to 30% too narrow, by our tests."], "caution": "Some of these results are doubtful; see the notes after them.", "structure": {"cell": {"a": 5.596, "b": 5.639, "c": 8.385, "alpha": 70.53, "beta": 81.18, "gamma": 67.37}, "sites": [["Mg", "2i", 0.2175, 0.3341, 0.2824], ["Mg", "2i", 0.2402, 0.5535, 0.9287], ["Mg", "2i", 0.2445, 0.9963, 0.0808], ["Mg", "2i", 0.2572, 0.7359, 0.5003], ["Zr", "2i", 0.2306, 0.1092, 0.7172], ["N", "2i", 0.0056, 0.0846, 0.3043], ["N", "2i", 0.0219, 0.3168, 0.8826], ["N", "2i", 0.3465, 0.3388, 0.4947], ["N", "2i", 0.4952, 0.8009, 0.8993]], "relaxed_in": "r²SCAN", "starting_structure": "a calculated one from the Materials Project"}, "values": {"stable_charges": null, "transition_levels": null, "formation_energy_with_fermi_level_at_valence_band_top_eV": null, "formation_energy_with_fermi_level_in_mid_gap_eV": null}, "ground_state": {"method": "r²SCAN", "program": "our DFT code", "energy_above_hull_meV_per_atom": 115, "magnetic_order": "none"}, "notes_on_the_results": {"notes": ["The band edges are HSE06's, by our DFT code, 2.4 eV apart. Aligned by the mean electrostatic potential, HSE06's valence-band top lies 0.59 eV below r²SCAN's, and its conduction-band bottom 0.04 eV below r²SCAN's, whose gap is 1.85 eV with the supercell's settings. Unless it is said below, a deep level stays put while those edges move, so its depth changes by that edge's shift.", "The defect's levels aren't settled, since at a charge of −1 the whole cell rearranged. Started from the same rearrangement, the perfect supercell gains nothing that matters in PBEsol, so the rearrangement is the defect's own, and reaches too far for this cell.", "The study goes on without counting those runs of the defect, so none of the numbers below is settled. As the Fermi level rises through the gap, the defect's charge goes from +3 to +2, then +1, then 0, then −1, then −2, then −3. (+3/+2) lies 0.47 eV above the valence-band top and 1.93 eV below the conduction-band bottom. (+2/+1) lies 1.14 eV above the valence-band top and 1.26 eV below the conduction-band bottom. (+1/0) lies 1.33 eV above the valence-band top and 1.08 eV below the conduction-band bottom. (0/−1) lies 1.84 eV above the valence-band top and 0.56 eV below the conduction-band bottom. (−1/−2) lies 2.13 eV above the valence-band top and 0.27 eV below the conduction-band bottom. (−2/−3) lies 2.37 eV above the valence-band top and 0.04 eV below the conduction-band bottom.", "At a charge of −3, it has 5 Mg at 2.03 to 2.29 Å and 1 Zr at 2.10 Å. At a charge of −2, with one unpaired electron and 57% of the atoms' spin on one N, it has 5 Mg at 2.06 to 2.35 Å and 1 Zr at 2.27 Å. At a charge of −1, it has 1 N at 1.56 Å. At a charge of 0, with one unpaired electron and 60% of the atoms' spin on one N, it has 1 N at 1.44 Å. At a charge of +1, it has 2 N at 1.50 to 1.59 Å.", "Formation energy, not settled: 3.01 eV with the Fermi level in mid-gap (0.19 eV at the valence-band top and 2.26 eV at the conduction-band bottom), under the conditions of growth that favour the defect most, with a chemical potential, counted from the element at 0 K, of −1.03 eV for N, in equilibrium with N₂ gas at 1000 K and 1 bar. Under the conditions that favour it least, it costs 1.27 eV more. These energies put the crystal 115 meV per atom above its competing phases of other formulas, so it is taken as level with them, which narrows the chemical potentials' range or fixes them.", "At a charge of +2 the defect can capture an electron from the conduction-band bottom, which frees 1.26 eV. Its luminescence isn't settled, since its levels aren't, so these numbers are only for information. The atoms then move, by 1.3 amu^½ Å in mass-weighted distance, and give 0.74 eV to phonons, so the emission peaks at 0.52 eV. Of that relaxation, 0.26 eV is the correction for the cell's size, mostly for the ions' polarisation beyond it. The motion and its forces are only those within the cell. By the forces that set off that motion, the phonons' mean energy is 73 meV, and so the Huang–Rhys factor is 10. That makes the band 0.55 eV wide at half its height in the cold, and 0.58 eV at 300 K. The two states' parabolas cross 0.09 eV up, which is the classical barrier to capture without light. Any error in HSE06's gap passes into these energies.", "At a charge of −1 at least one starting structure didn't settle, or rearranged the whole cell, and is left out. That near the conduction-band bottom, and at so high a charge, (−1/−2) and (−2/−3) may not lie in the gap at all, given the error of the correction for the cell's size. The search stops at a charge of +3, though the defect has more electrons to lose. So a level may be missing, and the formation energy too high where the Fermi level is low.", "These further numbers aren't settled. Another state at a charge of −1 isn't counted, since the whole cell rearranged. If it is counted, then by r²SCAN's own states, at +3, +2, +1, 0, −1, −2 and −3, (+2/−1) lies 1.02 eV above the valence-band top. The formation energy in mid-gap is then 2.51 eV, under the conditions of growth that favour the defect most."], "on_the_method": {"known_error": "This sort of defect wasn't checked systematically, but donors' levels deeper than 0.1 eV were 0.4 eV from measured ones on average, and anion vacancies' 0.6 eV; formation energies were 0.5 eV off for Schottky and Frenkel pairs, nearly all in halides, and a like calculation of neutral oxygen vacancies was 0.8 eV off."}}, "run_times": {"this_property": ["Our DFT code, r²SCAN single point (18 atoms, 48 k-points): 8 s on 4 vCPUs (AMD EPYC 9R45).", "Our DFT code, HSE06 single point with band energies (18 atoms, 48 k-points, bands at 2 k-points): 1.9 min on 16 vCPUs (AMD EPYC).", "Our DFT code, r²SCAN single point with band energies (18 atoms, 90 k-points, bands at 4 k-points): 8 s on 16 vCPUs (AMD EPYC).", "Our DFT code, r²SCAN DFPT Γ-point phonons, permittivity and Born charges with their ground state (18 atoms, 75 k-points, further k-points of its own for the field's response): 71 s on 16 vCPUs (AMD EPYC).", "pydefect, finite-size charge corrections, 33 runs: 1 to 3 s each on 4 vCPUs, summing to 71 s.", "Its runs, timed or not, include those on the perfect crystal, and any on an element, but not those behind its hull of competing phases."]}}